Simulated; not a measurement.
{"step": "MoO2Br2* + B* → MoO2Br* + BBr*", "face": "Mo(321)", "about": "Part of a network of reactions for the thermal atomic layer deposition of Mo on itself. The slab was cut from the crystal at rev-vdW-DF2's lattice (a = 3.149 Å), and is 8.2 Å thick, with its lowest 45% of atoms held. It has narrow (110) terraces, between close-packed steps. In rev-vdW-DF2's tests of this slab with Cl, CO and an adatom, a finer k-mesh than the energies' moved an energy of adsorption by up to 0.02 eV (0.9%), a wider cell (where the site was the same) by 0.010 eV (0.5%), and more held layers by 0.007 eV (0.4%), where the percentages are of those energies' mean size.", "method": "Plane-wave PAW DFT in our DFT code. rev-vdW-DF2 made the structures and vibrations, from starts that learned potentials proposed, and r²SCAN+rVV10, optB88-vdW and RPBE are single points on those structures. optB88-vdW is close kin to rev-vdW-DF2, so their agreement shows little, and RPBE has no dispersion, so it binds large fragments too weakly. A star marks what is adsorbed. Each fragment is alone in its cell on a clean face, where a film that grows is crowded and rough. Energies are electronic, with no zero-point energy unless they say so. The slab is Mo66, with its lowest 30 atoms held, in a cell of 1.11 nm² by 25 Å, with a dipole correction. Its k-mesh is 2×2 shifted for structures and 3×3 for energies, which are extrapolated from a Gaussian smearing of 0.2 eV. Each energy had a search for lower electronic states. rev-vdW-DF2's also tested for a magnet, and the other methods have spin only where it found one. Wavenumbers are with the slab held still, so by the reduced mass the stretch of a bond to one of its atoms is too low, by up to about half where that atom is much the lighter. Reactants and products are each at their lowest found, and apart, from runs that aren't among those timed here. For a metal complex that any cycle doses, a whole silane, H2, O2, O3 and N2O, that is only among the forms in which it lands from the gas. Atoms count as bonded within 1.22 times the sum of their covalent radii plus 0.1 Å, and hollows of different stacking aren't told apart.", "search": "The learned potential PET-MAD began 18 scans and 40 guesses with the bonds half made, and refined the lowest, which it also tried at 24 other places. Another learned potential climbed from 32 copies of the lowest tops. DFT tried 3 of the lowest paths, and a lower one may exist. Moves between sites and conformers are taken to be faster than the step. One calculator jumped between all these structures, which is the likely cause of any warning on its trajectory's energy.", "known_errors": ["Against 15 barriers of small molecules on Ru, Rh, Ir and NiAl, derived from measurements (three are those of functionals that match molecular beams, one of them RPBE), the mean absolute error was 0.41 eV (46% of the mean size) in rev-vdW-DF2, 0.50 (55%) in r²SCAN+rVV10, 0.35 (39%) in optB88-vdW and 0.16 (18%) in RPBE. On average rev-vdW-DF2 put the 7 from the gas 0.56 eV (77%) too low, the 5 splittings on the surface 0.29 eV (31%) too low and the 3 recombinations 0.28 eV (22%) too high. In rev-vdW-DF2, 29 differences between them of over 0.2 eV (0.87 on average) were 58% off, and 86% had the right sign. So rev-vdW-DF2 missed our pass mark (0.2 eV and 25%, with differences under 50% off and 85% right in sign). RPBE met it. Trends between faces are barely tested. No measured case had a halogen, a precursor or a large ligand, or was on Mo or a silicide.", "In all 26 whole reactions that were checked against tabulated enthalpies (of metal halides, carbonyls and RuO₄), all four methods put the way from the gaseous precursor to the film too far uphill, by a mean 1.6 to 1.9 eV a molecule (47% to 57% of the mean size). Their spread doesn't show this error, and how it's shared among the steps is unknown.", "A random 162 steps were searched again on PET-MAD alone, about three times as hard and from another seed. In rev-vdW-DF2 its top was over 0.1 eV lower (about 14% of a typical barrier) in 24, and that much higher in 11. Only 10 of the lower ones were converged saddles that lead to the products, and those were at most 0.5 eV lower.", "As a test of the program alone, VASP made r²SCAN+rVV10 single points on the same structures for 1099 steps of smaller fragments without spin. Its barriers differed from our DFT code's by a mean 0.004 eV (0.6% of their mean size), and by at most 0.03."], "outcome": "The top is a saddle that was converged on DFT's forces, with a negative curvature along its mode. DFT relaxations from its two sides gave the structures before and after it. Those could stop at 0.05 eV/Å, so either may be a shelf and no true minimum.", "top_above_the_reactants_eV": {"rev-vdW-DF2": 1.43, "r²SCAN+rVV10": 1.61, "optB88-vdW": 1.43, "RPBE": 1.39, "range": "0.22 eV, 15% of their mean size (0.18 eV without RPBE)"}, "reaction_energy_eV": {"rev-vdW-DF2": 0.39, "r²SCAN+rVV10": 0.55, "optB88-vdW": 0.4, "RPBE": 0.37, "range": "0.18 eV, 42% of their mean size (0.16 eV without RPBE)", "signs": "agree"}, "rates": {"about": "By transition-state theory, at kT/h over the highest in free energy of the top and the two sides, with no tunnelling, diffusion or count of equivalent paths. Where two fragments meet, a constant is per site, and is to be multiplied by both coverages. The adsorbate's atoms vibrate harmonically on a rigid slab, with imaginary modes and those under 50 cm⁻¹ raised to that, which understates the entropy of what is loosely bound.", "°C": [200, 300, 400], "forward": {"rev-vdW-DF2_zero_point_change_to_the_top_eV": 0.0, "rev-vdW-DF2_prefactor_over_the_top_at_300_°C_per_s": "2.4e+12", "log10_rate_constant_per_s": {"rev-vdW-DF2": [-2.9, -0.2, 1.7], "r²SCAN+rVV10": [-4.8, -1.8, 0.3], "optB88-vdW": [-2.9, -0.2, 1.7], "RPBE": [-2.4, 0.2, 2.0], "range": [2.4, 2.0, 1.7], "range_without_RPBE": [1.9, 1.6, 1.4]}}, "backward": {"rev-vdW-DF2_zero_point_change_to_the_top_eV": 0.01, "rev-vdW-DF2_prefactor_over_the_top_at_300_°C_per_s": "1.4e+12", "log10_rate_constant_per_s": {"rev-vdW-DF2": [1.0, 2.9, 4.3], "r²SCAN+rVV10": [0.8, 2.8, 4.2], "optB88-vdW": [1.2, 3.1, 4.4], "RPBE": [1.3, 3.2, 4.5], "range": [0.5, 0.4, 0.3], "range_without_RPBE": [0.4, 0.3, 0.2]}}}, "in_rev-vdW-DF2": {"apart": {"MoO2Br2*": "Mo to 6 Mo; Br to 3 Mo; Br to 1 Mo; O to 2 Mo (×2)", "B*": "B to 4 Mo", "MoO2Br*": "Mo to 6 Mo; Br to 1 Mo; O to 3 Mo; O to 2 Mo", "BBr*": "B to 4 Mo; Br to 1 Mo"}, "along_the_path": {"before": {"eV_against_the_top_on_the_structures_mesh": -0.52, "parting_Mo1–Br2_Å": 3.1, "forming_Br2–B6_Å": 3.02, "bonded": "Mo to 6 Mo; Br to 3 Mo; Br to 2 Mo; O to 3 Mo; O to 2 Mo; B to 5 Mo"}, "top": {"eV_against_the_top_on_the_structures_mesh": 0.0, "parting_Mo1–Br2_Å": 4.23, "forming_Br2–B6_Å": 1.99, "bonded": "Mo to 6 Mo; Br to 1 Mo; Br to 2 Mo; O to 3 Mo; O to 2 Mo; B to 4 Mo"}, "after": {"eV_against_the_top_on_the_structures_mesh": -0.06, "parting_Mo1–Br2_Å": 4.98, "forming_Br2–B6_Å": 1.94, "bonded": "Mo to 6 Mo; Br to 2 Mo; O to 3 Mo; O to 2 Mo; B to 4 Mo"}}, "at_the_top": {"bonds_to_the_slab_Å": {"Mo1–Mo(s)": [2.55, 2.62, 2.65, 2.77, 2.91, 3.21], "Br2–Mo(s)": [3.08], "Br3–Mo(s)": [2.64, 2.75], "O4–Mo(s)": [2.08, 2.11, 2.19], "O5–Mo(s)": [2.04, 2.23], "B6–Mo(s)": [2.12, 2.17, 2.44, 2.5]}, "own_bonds_Å": {"Mo1–Br3": 2.77, "Mo1–O4": 2.12, "Mo1–O5": 1.97, "Br2–B6": 1.99}, "bader_charge_e": -2.62, "bader_charges_e": {"Mo1": 0.77, "Br2": -0.5, "Br3": -0.48, "O4": -1.12, "O5": -1.08, "B6": -0.19}, "work_function_eV": {"clean": 4.45, "with_it": 4.6}, "d_band_centre_of_the_bonded_atoms_when_clean_eV": -0.19, "largest_move_of_a_slab_atom_Å": 0.35, "wavenumbers_cm-1": "20 25 63 95 127 142 150 162 191 224 262 323 385 417 453 477 498 687", "structure_Å": "Mo1 0.00 0.00 0.69; Br2 3.78 -0.99 2.32; Br3 -1.83 -1.04 2.48; O4 0.62 -2.02 0.71; O5 0.65 1.84 0.95; B6 5.17 -0.73 0.92; Mo(s) 0.92 -1.40 -1.37; Mo(s) -1.07 0.52 -1.57; Mo(s) -0.15 2.96 -0.56; Mo(s) 1.91 1.11 -0.74; Mo(s) 7.10 -0.20 0.21; Mo(s) -1.34 -2.35 0.11; Mo(s) 3.79 -0.81 -0.76; Mo(s) 0.94 -4.00 0.02; Mo(s) 5.79 -2.55 -0.67; Mo(s) 4.88 1.51 0.02"}}, "doubts": ["Some of these results are doubtful; see the notes after them."], "notes_on_the_results": {"doubts": ["On a rigid slab the saddle has no imaginary mode, so its lowest one is left out of the rates."]}, "run_times": ["a search for a fragment's poses with the learned potential PET-MAD (71 atoms): 907 s on 16 vCPUs (Intel Xeon).", "a search for a step's saddles with the learned potential PET-MAD (72 atoms): 1,250 s on 16 vCPUs (AMD EPYC).", "rev-vdW-DF2 search for a saddle and its ends in our DFT code, with the learned potential PET-MAD choosing the steps, 2 runs (72 atoms): 646 to 1,281 s each on 16 vCPUs (AMD EPYC, Intel Xeon).", "rev-vdW-DF2 relaxation of a slab in our DFT code (66 atoms): 29 s on 16 vCPUs (AMD EPYC).", "rev-vdW-DF2 single point on a slab in our DFT code, with a search for lower electronic states, 3 runs (66 to 72 atoms): 16 to 780 s each on 16 vCPUs (AMD EPYC, Intel Xeon).", "r²SCAN+rVV10 single point on a slab in our DFT code, with a search for lower electronic states, 2 runs (66 to 72 atoms): 117 to 174 s each on 16 vCPUs (AMD EPYC).", "optB88-vdW single point on a slab in our DFT code, with a search for lower electronic states, 2 runs (66 to 72 atoms): 36 to 87 s each on 16 vCPUs (AMD EPYC, Intel Xeon).", "RPBE single point on a slab in our DFT code, with a search for lower electronic states, 2 runs (66 to 72 atoms): 34 to 47 s each on 16 vCPUs (AMD EPYC).", "searches for saddles and their ends with a learned potential, and not DFT (72 atoms): 37 s on one shared H100.", "rev-vdW-DF2 force constants of an adsorbate by finite differences in our DFT code (72 atoms): 631 s on 16 vCPUs (AMD EPYC)."]}